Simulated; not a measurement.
{"formula": "BaEr2CuO5", "space_group": "Pnma", "property": "the electronic and static permittivities, Born charges and optical vibrations at Γ", "method": {"name": "the dielectric response, starting from the crystal as relaxed in LDA", "program": "our DFT code", "run_in": "LDA", "as_run": ["Our DFT code calculated the response to a field and the vibrations at Γ by perturbation theory in LDA, for the relaxed crystal, in its magnetic order and averaged over that order's domains. The k-mesh may be coarse for the vibrations. It wasn't refined further, since a small error in their forces would change the static permittivity by under 4%."], "by_quantity": ["birefringence: LDA, of the electrons alone, at long wavelengths; in size", "refractive index: LDA, of the electrons alone, at long wavelengths"], "in_general": "Perturbation theory gives the electronic permittivity and, except in most magnets, the Born charges. Where it can't take the ground state's functional, another stands in. Harmonic vibrations give the ions' part. Against measurements, r²SCAN's electronic permittivity was typically 5% off (HSE06's 2%), at worst 31% high or 66% low, and the top frequency 3%. Across 120 crystals, r²SCAN's static permittivity was typically 4% off below 20, and 21% above. Our DFT code gives the electrons' response and force constants. A repeat uses VASP. Our own scripts take slopes where runs give only forces or Berry phases, impose symmetry and sum rules, find the modes, and apply Gonze and Lee's formulas.", "caveats": ["In our tests r²SCAN's ε∞ was 7% above measurement in GaAs, but 29% in Cu₂O, whose band edge has d states.", "Our PAW files hold the 4f electrons of Er in the core, as those of a trivalent ion, so its 4f moments and levels are left out unless a method treats that shell by name."]}, "caution": "Some of these results are doubtful; see the notes after them.", "values": {"electronic_permittivity": 8.64, "static_permittivity": 20.6, "refractive_index": 2.939, "birefringence": 1.01, "lowest_optical_vibration_at_Γ_in_cm⁻¹": 67, "highest_vibration_at_Γ_without_the_longitudinal_shift_in_cm⁻¹": 619, "highest_vibration_at_Γ_with_the_longitudinal_shift_in_cm⁻¹": 619}, "structure": {"cell": {"a": 11.864, "b": 5.522, "c": 6.943}, "sites": [["Ba", "4c", 0.0955, 0.25, 0.0698], ["Er", "4c", 0.2115, 0.25, 0.6161], ["Er", "4c", 0.4252, 0.25, 0.8986], ["Cu", "4c", 0.3398, 0.25, 0.2862], ["O", "4c", 0.399, 0.25, 0.5823], ["O", "8d", 0.0664, -0.0054, 0.6652], ["O", "8d", 0.2271, 0.003, 0.3573]], "relaxed_in": "LDA", "starting_structure": "a measured one from the Crystallography Open Database"}, "notes_on_the_results": {"notes": ["Our DFT code calculated the response to a field and the vibrations at Γ by perturbation theory in LDA, for the relaxed crystal, in its magnetic order and averaged over that order's domains. The k-mesh may be coarse for the vibrations. It wasn't refined further, since a small error in their forces would change the static permittivity by under 4%.", "Electronic permittivity ε∞, with the ions held: 10.19 along a, 10.65 along b and 5.07 along c, with a mean of 8.64. Well below the gap and above the vibrations, the mean gives a refractive index of 2.939, and the birefringence is 1.010. In LDA, whose gaps are usually too narrow, the least direct gap is only 0.61 eV, so the index and the figures that follow from it may be too large. In our tests r²SCAN's ε∞ was 7% above measurement in GaAs, but 29% in Cu₂O, whose band edge has d states.", "Born charges in e, as means over directions, with their range over an element's sites: Ba +2.85, Er +3.70 to +4.14, Cu +1.41, O −2.64 to −2.33.", "Static permittivity, with the ions free and the cell held: 21.4 along a, 22.6 along b and 17.9 along c, with a mean of 20.6. Of the 12.0 that the ions add to the mean, 1.48 comes from the vibration at 276 cm⁻¹ (kinetic energy 79% O and 13% Er), 1.28 from that at 212 cm⁻¹ (44% Cu, 36% O and 20% Er) and 1.21 from that at 315 cm⁻¹ (78% O and 17% Cu). The lowest vibration that adds 0.1 or more is at 99 cm⁻¹ (55% Ba and 41% Er), and adds 0.22. The polar vibrations' mean frequency, weighted by what each adds and taken over inverse squares, is 182 cm⁻¹.", "Optical vibrations at Γ, without the longitudinal shift, run from 67 to 619 cm⁻¹, and number 105. The lowest one's kinetic energy is 58% Er, 20% Ba and 13% O, and the highest one's 100% O. With the field that a long polar wave brings, the highest frequency in any direction is 619 cm⁻¹."], "on_the_method": {"caveats": ["In LDA, whose gaps are usually too narrow, the least direct gap is only 0.61 eV, so the index and the figures that follow from it may be too large."]}}, "run_times": {"this_calculation": ["Our DFT code, LDA DFPT Γ-point phonons, permittivity and Born charges with their ground state (72 atoms, 54 k-points, spin-polarised): 15 h on 32 vCPUs (AMD EPYC)."]}}